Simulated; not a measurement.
{"formula": "KHC4O4F2", "space_group": "Pbcm", "property": "refractive index and optical absorption", "method": {"name": "r²SCAN+rVV10 by independent particles, moved to HSE06's gap, without excitons, local fields, phonons or spin–orbit coupling", "program": "dft", "known_error": "In our tests on 54 crystals with direct gaps over 1.2 eV, it missed the refractive index measured below the gap by 3% on average, while Abbe numbers were about a quarter too high, and absorption near the edge was often only half the measured."}, "notes": ["Local fields, which are strong in a molecule or a molecular ion, would lower the index most along its bonds, and can halve the birefringence, though they hardly changed a carbonate's.", "The remaining notes are on the crystal's structure and ground state.", "The gap in r²SCAN+rVV10 is typically 20 to 30% too narrow, by our tests."], "structure": {"cell": {"a": 4.547, "b": 8.014, "c": 15.363}, "sites": [["K", "4c", 0.21, 0.25, 0], ["H", "4d", 0.4446, 0.185, 0.25], ["C", "8e", 0.1492, 0.5023, 0.2063], ["C", "8e", 0.3375, 0.5943, 0.1428], ["O", "8e", 0.2785, 0.5788, 0.065], ["O", "8e", 0.4508, 0.1842, 0.1722], ["F", "8e", 0.0504, 0.5949, 0.6673]], "relaxed_in": "r²SCAN+rVV10", "starting_structure": "a measured one from the Crystallography Open Database"}, "values": {"refractive_index_at_long_wavelengths": 1.64, "electronic_permittivity": 2.7, "refractive_index_at_589_nm": 1.68, "refractive_index_at_589_nm_by_polarisation": {"along a": 1.56, "along b": 1.51, "along c": 1.94}, "birefringence_at_long_wavelengths": 0.374, "birefringence_at_589_nm": 0.429, "abbe_number": 26, "onset_of_direct_absorption_at_1_per_μm_eV": 4.71, "onset_above_band_gap_eV": 0.33, "onset_of_direct_absorption_at_10_per_μm_eV": 4.81, "direct_absorption_at_589_nm_per_μm": 0, "efficiency_of_an_ideal_solar_cell_0.5_μm_thick_by_direct_absorption_percent": 0.0}, "ground_state": {"method": "r²SCAN+rVV10", "program": "dft", "energy_above_hull_meV_per_atom": 270, "magnetic_order": "none"}, "notes_on_the_results": {"notes": ["Every transition is moved up by 1.02 eV, which makes the least direct gap 4.40 eV, as in HSE06. That is also its band gap, to within 0.02 eV.", "The transition across r²SCAN+rVV10's least direct gap, at Γ, is forbidden or nearly so: its Kane energy 2|p|²/m is under 0.01 eV. The first transition at that point whose mean Kane energy is 1 eV or more lies 0.39 eV higher.", "Direct absorption that is under 1 per μm, but can still matter in a thick piece, begins at the least direct gap of 4.40 eV.", "Some polarisation reaches 1 per μm at 4.69 eV, and at 5.30 eV all of them do, a spread of 0.62 eV. By axis, it is first reached at 5.03 eV along a, 5.30 eV along b and 4.69 eV along c.", "Up to 11 eV, the mean ε₂, smoothed by 0.1 eV, has peaks of 6.3 at 5.1 eV, 1.1 at 6.3 eV, 1.3 at 7.7 eV and 2.2 at 8.5 eV.", "The onsets share the error of HSE06's gap. In our tests on crystals other than halides to which it gave 4 to 6 eV, HSE06 missed 14 measured band gaps by 0.4 eV on average, nearly always too narrow, and 28 edges of absorption by as much, either way."]}, "run_times": {"this_property": ["HSE06 single point with band energies (48 atoms, 18 k-points, bands at 7 k-points): 34 s on 32 vCPUs (AMD EPYC).", "r²SCAN+rVV10 single point with independent-particle optics (48 atoms, 30 k-points, 256 bands, k·p interpolation between the k-points): 40 s on 16 vCPUs (AMD EPYC).", "r²SCAN+rVV10 single point with independent-particle optics (48 atoms, 30 k-points, 1 k-point for the optics, 71 empty bands): 25 s on 16 vCPUs (AMD EPYC).", "Together these used 35 vCPU-minutes."]}}